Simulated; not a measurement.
{"series": "Exchange of hydroxide, oxide or water for C₆H₈O₇, to give Ta(V) with 1 × citrate, at a net charge of q", "what_changes": "the net charge q, by protons", "about": "These values are gathered from the members' own records, and the series may have further members that aren't given here. A pair of members is compared in the methods that have both. The methods disagree on it if two put it in opposite orders, each by more than any stated margin, and it's otherwise too close to tell if one is within that margin. Signs are counted likewise. A percentage is null where the mean size is within the margin. Agreement between methods doesn't show that they're right.", "quantities": [{"quantity": "log₁₀ K of exchange, with 12 outer waters", "methods_and_checks": ["Single points in def2-TZVPD and SMD water, with any CCSD(T) in a local approximation (DLPNO) and near its basis limit, on B3LYP-D4's structures and vibrations of the lowest forms that a learned potential proposed, at 25 °C. Any CCSD(T) has ωB97M-V's outer waters. All methods share their arrangements, which scatter by about 6 kJ/mol a solute, so small differences between members may be chance. We found too few measured constants of this sort to check it. As a rough guide, this is the check of our binding constants. Against 553 binding constants that were measured, or follow from measured constants, ωB97M-V's values with 12 outer waters were 2.5 powers of ten off on average (50% of their mean size), with a mean error of +1.8."], "members": [{"member": "q = 0", "note": "[TaO(OH)₃(H₂O)₂] + C₆H₈O₇ ⇌ [Ta(C₆H₆O₇)(OH)₃(H₂O)] + 2 H₂O.", "ωB97M-V": 5.6, "PBE0-D3(BJ)": 7.2, "r²SCAN-D4": 5.5}, {"member": "q = −1", "note": "[TaO(OH)₄(H₂O)]⁻ + C₆H₈O₇ ⇌ [Ta(C₆H₅O₇)(OH)₃]⁻ + 3 H₂O.", "ωB97M-V": 14.7, "PBE0-D3(BJ)": 18.0, "r²SCAN-D4": 15.3}], "agreement": {"margin": 0.5, "all methods": {"on_each_member's_sign": {"agree": 2, "disagree": 0}, "on_each_pair's_order": {"agree": 1, "disagree": 0}}, "PBE0-D3(BJ) against ωB97M-V": {"on_each_member's_sign": {"agree": 2, "disagree": 0}, "on_each_pair's_order": {"agree": 1, "disagree": 0}, "mean_difference": 2.45, "mean_absolute_difference_as_percent_of_the_mean_size": 24.1, "mean_absolute_difference_in_changes_between_members_as_percent_of_their_mean_size": 18.7}, "r²SCAN-D4 against ωB97M-V": {"on_each_member's_sign": {"agree": 2, "disagree": 0}, "on_each_pair's_order": {"agree": 1, "disagree": 0}, "mean_difference": 0.25, "mean_absolute_difference_as_percent_of_the_mean_size": 3.4, "mean_absolute_difference_in_changes_between_members_as_percent_of_their_mean_size": 7.7}}}, {"quantity": "log₁₀ K of exchange, with no outer waters", "methods_and_checks": ["Single points in def2-TZVPD and SMD water, with any CCSD(T) in a local approximation (DLPNO) and near its basis limit, on B3LYP-D4's structures and vibrations of the lowest forms that a learned potential proposed, at 25 °C. Each species' form was chosen by ωB97M-V, allowing for outer waters, and so needn't be its lowest without them, or in another method. We found too few measured constants of this sort to check it. As a rough guide, this is the check of our binding constants. Against 553 binding constants that were measured, or follow from measured constants, ωB97M-V's values with no outer waters were 9.3 powers of ten off on average (185% of their mean size), with a mean error of +9.3."], "members": [{"member": "q = 0", "note": "[TaO(OH)₃(H₂O)₂] + C₆H₈O₇ ⇌ [Ta(C₆H₆O₇)(OH)₃(H₂O)] + 2 H₂O.", "ωB97M-V": 12.5, "PBE0-D3(BJ)": 14.0, "r²SCAN-D4": 13.1, "LC-ωPBE-D3(BJ)": 14.4}, {"member": "q = −1", "note": "[TaO(OH)₄(H₂O)]⁻ + C₆H₈O₇ ⇌ [Ta(C₆H₅O₇)(OH)₃]⁻ + 3 H₂O.", "ωB97M-V": 20.2, "PBE0-D3(BJ)": 22.3, "r²SCAN-D4": 21.1, "LC-ωPBE-D3(BJ)": 22.7}], "agreement": {"margin": 0.5, "all methods": {"on_each_member's_sign": {"agree": 2, "disagree": 0}, "on_each_pair's_order": {"agree": 1, "disagree": 0}}, "PBE0-D3(BJ) against ωB97M-V": {"on_each_member's_sign": {"agree": 2, "disagree": 0}, "on_each_pair's_order": {"agree": 1, "disagree": 0}, "mean_difference": 1.8, "mean_absolute_difference_as_percent_of_the_mean_size": 11.0, "mean_absolute_difference_in_changes_between_members_as_percent_of_their_mean_size": 7.8}, "r²SCAN-D4 against ωB97M-V": {"on_each_member's_sign": {"agree": 2, "disagree": 0}, "on_each_pair's_order": {"agree": 1, "disagree": 0}, "mean_difference": 0.75, "mean_absolute_difference_as_percent_of_the_mean_size": 4.6, "mean_absolute_difference_in_changes_between_members_as_percent_of_their_mean_size": 3.9}, "LC-ωPBE-D3(BJ) against ωB97M-V": {"on_each_member's_sign": {"agree": 2, "disagree": 0}, "on_each_pair's_order": {"agree": 1, "disagree": 0}, "mean_difference": 2.2, "mean_absolute_difference_as_percent_of_the_mean_size": 13.5, "mean_absolute_difference_in_changes_between_members_as_percent_of_their_mean_size": 7.8}}}, {"quantity": "the product's shortest bond from the centre to that ligand, in Å", "methods_and_checks": ["B3LYP-D4 in C-PCM water, with no outer waters. Each species' form was chosen by ωB97M-V, allowing for outer waters, and so needn't be its lowest without them, or in another method."], "members": [{"member": "q = 0", "note": "In [Ta(C₆H₆O₇)(OH)₃(H₂O)].", "B3LYP-D4": 1.996}, {"member": "q = −1", "note": "In [Ta(C₆H₅O₇)(OH)₃]⁻.", "B3LYP-D4": 1.973}]}]}